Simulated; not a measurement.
{"film": "amorphous InGaZnO₄ of low density (5.24 g/cm³)", "defect": "one added H", "method": "Plane-wave PAW DFT in VASP 6.6.1, with the potentials In_d, Ga_d_GW, Zn, O and H, at 450 eV, in a periodic amorphous cell of about 72 metal atoms, made self-consistent at the one k-point (¼, ¼, ¼). Each run begins with a rough one in PBEsol, which in a charged cell gives a BRMIX warning, as it starts from neutral atoms. Every run is a single point at a structure that r²SCAN relaxed in our DFT code, in a cell that a learned potential had quenched. A defect's structure is a minimum from a search about one site. It needn't be the lowest there, nor its charge the stable one. The cell has one defect for about 100 O, and a uniform background cancels any charge. Its O are matched to the perfect film's by the least movement, which also names any vacant site, and a distance from the defect is from the nearest of that site and its H. r²SCAN and LAK are meta-GGAs, and HSE06 is a screened hybrid. A shift is a core electron's binding energy, as XPS sees it, less its element's mean in the perfect cell. An initial-state shift has no hole, and is that of the depth of r²SCAN's 1s level, for the metals too. A shift with the hole comes from the cost in total energy of taking an electron from one atom's O 1s, In 3d, Ga 2p or Zn 2p shell and out of the cell, while the valence electrons relax, without spin, and the atoms and the other core electrons are held. That cost less the 1s level's depth is set against its mean over eight O, or two atoms of that metal, drawn at random from the perfect cell, and the difference is added to the initial-state shift. A defect's cell is aligned with the perfect one on the levels of the half of the atoms that lie furthest from the defect. The atoms described are any hydroxyl's O, the nearest metal to any H on metal and, where electrons are trapped, the nearby metal or pair of metals whose spheres gain most s electrons in r²SCAN. Beside an H, those must also match the metals that hold the electrons in our DFT code. If that leaves no O or no metal, the most changed one is added, which is that within 4 Å whose 1s level the defect moves most, up or down. In, Ga and Zn count as bonded to O within 2.65, 2.35 and 2.5 Å, and to H within 2.45, 2.2 and 2.25, and H to O within 1.3.", "film's_making": "The film is modelled by 8 cubic, periodic and stoichiometric cells of 168 atoms, with no surface and no hydrogen of their own. A learned potential cooled each from a melt, at 10 K/ps from 1,900 to 700 K, in a swollen box that it then released, which left it less dense, with wider voids. r²SCAN relaxed the cells to zero pressure, though a cube keeps a shear stress of about 1 GPa, and aged them: it put a vacancy (neutral, and +2) or a proton at each O, or a hydride beside each metal atom, relaxed, undid that and relaxed again, and kept any form that was over 0.04 eV lower with no O–O or metal–metal bond. A wider search can still find lower ones. A sputtered or ALD film isn't made so, and its structure may differ.", "known_errors": "An initial-state shift can have the wrong sign beside a defect: in our first 450 or so defects, r²SCAN's hole added 0.4 to 1.0 eV at a hydroxyl, and took 0.3 to 1.0 eV from a metal with trapped electrons, 0.2 ± 0.1 from a hydride's metal and 0.1 ± 0.2 from an O beside a vacancy. Beside a charged defect that was alone, with no free carriers, the shifts would be roughly 0.2 eV higher for each positive charge and lower for each negative one, which can be 100% of them, and that isn't added. The few drawn atoms leave the zero of the shifts with a hole unsure by about 0.04 eV, or 8% of a shift of 0.5 eV. In five defects' cells, a cutoff of 600 eV or four k-points moved r²SCAN's shifts by at most 0.01 eV, or 2% of their mean size. Between gases, such shifts were within about 5% of those of PySCF with all electrons, though each metal had only two or three gases. No larger cell was tried, and no second code has repeated a film.", "lab_check": "Against hydroxyls' measured O 1s shifts in eight crystalline hydroxides and oxyhydroxides, r²SCAN's were 14% (0.16 eV) off on average, mostly too small, which passes our bar of 25%. LAK's and HSE06's were 12% off. In amorphous InGaZnO₄, ZnGa₂O₄ and ZnAl₂O₄, seven separations of O 1s from a metal's line, less the same in that metal's own oxide, were 92% (0.23 eV) off in r²SCAN, which misses that bar, though the sources themselves scatter by 0.1 to 0.3 eV. The shifts of metal–metal bonds in GaSe and InSe had the right sign and were 33% too small, but are too few for a test. No shift at a vacancy or a hydride was checked.", "series": "XPS shifts: added H atoms in amorphous InGaZnO₄ of low density (5.24 g/cm³)", "cell": {"name": "cell 1, site 167", "atoms_with_no_defect": "In24 Ga24 Zn24 O96", "side_Å": 13.43, "film's_density_g/cm³": 5.24}, "charge": "−1", "hydrogen_is": "H on metal", "atoms_within_4_Å_of_the_defect_or_described_below,_by_their_numbers_in_this_cell,_xyz_in_Å": "H 168: 0.00 0.00 0.00; Zn 67: -0.07 0.54 -1.49; Zn 51: -1.06 -1.08 0.79; O 146: -1.21 0.15 2.38; O 144: 0.54 2.67 0.92; O 80: -0.19 -2.81 0.71; O 167: -2.87 -0.72 0.00; O 97: 1.40 0.45 -2.63; O 145: -1.25 2.24 -1.74; O 99: -1.17 -0.28 -3.02; In 17: -0.14 1.92 2.74; Zn 63: 2.40 2.41 0.16; Zn 49: -1.09 3.26 -0.16; O 143: 3.44 0.71 -0.30; Ga 38: -3.40 0.98 0.66; O 76: -2.47 2.54 1.08; In 18: -2.84 0.93 -2.47", "about_this_form": ["This form came from a search for H on metal, which usually isn't the lowest at this charge: in r²SCAN a hydroxyl beside a metal–metal bond is often lower."], "atoms": [{"line": "O 1s of atom 99", "is": "the most changed O within 4 Å", "neighbours_(and_how_many_O_each_metal_has)": "Zn at 2.06 Å (3 O), In at 2.13 Å (5 O), In at 2.15 Å (6 O), In at 2.19 Å (5 O)", "from_the_defect_Å": 3.25, "in_the_perfect_film": "In at 2.07 Å (5 O), In at 2.11 Å (5 O), In at 2.12 Å (6 O)", "moved_from_there_Å": 0.34, "initial-state_shift_in_r²SCAN_eV": -0.33, "of_which_the_change_from_the_perfect_film_eV": 0.41, "shift_with_the_hole_eV": {"r²SCAN": -0.46, "LAK": -0.47, "HSE06": -0.47}}, {"line": "Zn 2p of atom 67", "is": "the nearest metal to an H on metal", "neighbours": "O at 1.86, 2.06 and 2.08 Å; H at 1.59 Å; nearest metal In at 2.96 Å", "from_the_defect_Å": 1.59, "in_the_perfect_film": "O at 1.86, 1.88 and 2.01 Å; nearest metal Zn at 3.00 Å", "moved_from_there_Å": 1.3, "initial-state_shift_in_r²SCAN_eV": 0.36, "of_which_the_change_from_the_perfect_film_eV": 0.03, "shift_with_the_hole_eV": {"r²SCAN": 0.01, "LAK": -0.01, "HSE06": -0.05}}], "other_atoms_within_4_Å": {"columns": "the atom (and its neighbours), its distance from the defect in Å, its initial-state shift in r²SCAN, and the change in that from the perfect film, in eV", "rows": ["Zn 51 (3 O and 1 H, was 4 O) 1.71 0.49 -0.02", "O 146 (InGaZn) 2.67 0.21 -0.09", "O 144 (InZn3) 2.88 0.22 -0.04", "O 80 (InGaZn) 2.90 0.19 -0.20", "O 167 (InGaZn) 2.96 0.36 -0.09", "O 97 (In2Zn) 3.01 -0.89 -0.34", "O 145 (InZn3) 3.10 0.15 -0.23", "In 17 (5 O) 3.35 0.31 0.04", "Zn 63 (4 O) 3.40 -0.55 -0.31", "Zn 49 (4 O) 3.44 0.05 -0.05", "O 143 (InGaZn) 3.53 -0.49 -0.33", "Ga 38 (4 O) 3.60 0.19 -0.03", "O 76 (Ga2Zn) 3.70 0.39 -0.04", "In 18 (5 O) 3.88 -0.02 0.17"]}, "initial-state_shifts_in_r²SCAN_of_the_cell's_96_O": {"mean_change_from_the_perfect_film_of_the_9_within_4_Å_eV": -0.11, "greatest_eV": {"here": 0.67, "at_the_same_sites_in_the_perfect_film": 0.74}, "number_over_+0.8_eV": {"here": 0, "at_the_same_sites_in_the_perfect_film": 0}}, "rough_addition_to_the_shifts_beside_the_defect_if_it_were_alone,_with_no_background_or_free_carriers,_as_a_point_charge_in_the_film's_calculated_static_permittivity_eV": -0.25, "mean_seconds_for_one_hole_on_16_vCPUs,_with_the_last_two_starting_from_r²SCAN's_orbitals": {"the start in PBEsol": 332, "r²SCAN": 628, "LAK": 575, "HSE06": 3176}, "run_times": ["r²SCAN ground state, with core levels and field gradients, in VASP, 2 runs (168 to 169 atoms): 1,090 to 1,159 s each on 16 vCPUs (AMD EPYC).", "single points with a core hole in r²SCAN, then LAK, then HSE06, in VASP, 2 runs (169 atoms): 4,561 to 4,863 s each on 16 vCPUs (AMD EPYC, Intel Xeon).", "LAK ground state, with core levels and field gradients, in VASP (169 atoms): 1,393 s on 16 vCPUs (AMD EPYC).", "HSE06 ground state, with core levels and field gradients, in VASP (169 atoms): 2,656 s on 16 vCPUs (Intel Xeon)."]}